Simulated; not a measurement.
{"formula": "Ba2SrSbO6", "space_group": "Fm-3m", "property": "relaxed structure and formation energy", "method": {"name": "r²SCAN", "program": "dft", "known_error": "On oxides and halides in our tests, it missed measured formation enthalpies by 0.07 eV per atom and volumes by 1% on average. Its competing phases and elements may have used any of our builds. Put on one zero, their energies agreed within 0.13 meV per atom in nine of ten, but about one magnetic run in fifty ended in another state."}, "notes": ["A learned potential took the relaxation's first steps, and DFT finished it. No distortion of lower symmetry was looked for, except any that an order of spins or orbitals brings, so the crystal may be unstable against one.", "The values with spin–orbit coupling rest on a further run, with no atom moved and the spins started along c. All the others leave it out.", "The hull is built from a list of measured and predicted phases of these elements, in the same method. Most of those were relaxed by a learned potential and then loosely by DFT, which in a few left the potential's cell as it was.", "The states at the Fermi level are averaged over about 0.1 eV.", "The formation energy is relative to bcc Ba, fcc Sr (ferromagnetic in r²SCAN, unlike the real metal; the moments lower that metal by about 8 meV per Sr atom), rhombohedral Sb and O₂ molecules.", "Our list of phases has no other structure of this formula, so none was compared.", "r²SCAN can give a metal moments that are too large, or that the real one lacks, and can choose the wrong order."], "caution": "Some of these results are doubtful; see the notes after them.", "values": {"formation_energy_eV_per_atom": -2.454, "energy_above_hull_meV_per_atom": 61, "cohesive_energy_eV_per_atom": 5.0, "band_gap_eV": 0.0, "states_at_fermi_level_per_eV_per_atom": 0.56, "unenhanced_sommerfeld_coefficient_mJ_per_K2_per_mol_of_atoms": 1.32, "density_g_per_cm3": 5.85, "volume_Å3_per_atom": 16.45, "magnetic_order": "ferromagnetic", "kind_of_order_is_decided_in_this_method": true, "net_moment_μB_per_formula_unit": 1.0, "formation_energy_with_spin_orbit_eV_per_atom": -2.45, "band_gap_with_spin_orbit_eV": 0.0, "states_at_fermi_level_with_spin_orbit_per_eV_per_atom": 0.56, "dimensions_of_bonding": 3, "is_polar": false, "nearest_neighbours_Å": {"Sb–O": 1.97, "Sr–O": 2.38, "Ba–O": 3.08}, "neighbours": {"Ba": "12 O at 3.08 Å [BaO₁₂ cuboctahedron]", "Sr": "6 O at 2.38 Å [SrO₆ octahedron]", "Sb": "6 O at 1.97 Å [SbO₆ octahedron]", "O": "1 Sb at 1.97 Å, 1 Sr at 2.38 Å and 4 Ba at 3.08 Å"}, "shortest_distances_of_other_pairs_Å": {"Ba–Sr": 3.77, "Ba–Sb": 3.77}, "lowest_mixture_of_other_formulas": [{"formula": "Ba3SrSb2O9", "space_group": "P-1", "share_of_atoms": 0.75, "formation_energy_eV_per_atom": -2.54, "structure_is_from": "the Materials Project"}, {"formula": "BaO2", "space_group": "I4/mmm", "share_of_atoms": 0.15, "formation_energy_eV_per_atom": -2.087, "structure_is_from": "the Materials Project"}, {"formula": "SrO", "space_group": "Fm-3m", "share_of_atoms": 0.1, "formation_energy_eV_per_atom": -2.976, "structure_is_from": "the Materials Project"}], "energy_above_that_mixture_meV_per_atom": 61}, "structure": {"cell": {"a": 8.698}, "sites": [["Ba", "8c", 0.25, 0.25, 0.25], ["Sr", "4a", 0, 0, 0], ["Sb", "4b", 0.5, 0.5, 0.5], ["O", "24e", 0.2731, 0, 0]], "relaxed_in": "r²SCAN", "before_relaxation": {"source": "a calculated one from the Open Quantum Materials Database", "space_group": "Fm-3m", "cell": {"a": 8.686}, "sites": [["Ba", "8c", 0.25, 0.25, 0.25], ["Sr", "4a", 0, 0, 0], ["Sb", "4b", 0.5, 0.5, 0.5], ["O", "24e", 0.2712, 0, 0]]}}, "notes_on_the_results": {"notes": ["Through its 12 O, Ba shares faces with 6 Ba, 4 Sr and 4 Sb, and corners with 12 Ba. Through its 6 O, Sr shares faces with 8 Ba, and corners with 6 Sb. Through its 6 O, Sb shares faces with 8 Ba, and corners with 6 Sr.", "The crystal's carriers and moments are those of holes in its anions' p bands. A functional without exact exchange spreads such holes too far, and so can a hybrid on the same symmetric structure. A real crystal would probably trap them, on single anions or in bonds between two, and not be a magnetic metal."]}, "run_times": {"relaxation_and_ground_state": ["The learned potential PET-MAD, first guess at the structure, which DFT may not use (10 atoms): 13 s on 4 vCPUs (AMD EPYC).", "r²SCAN single point, 7 runs (10 atoms): from 8 s (8×8×8 k-mesh) to 28 s (6×6×6 k-mesh, spin-polarised, light settings) on 4 vCPUs, summing to 1.7 min.", "r²SCAN single point, 4 runs (20 atoms, 108 k-points, spin-polarised, light settings): 6 to 12 s each on 16 vCPUs (AMD EPYC), summing to 35 s.", "r²SCAN relaxation (10 atoms, 6×6×6 k-mesh, spin-polarised, 5 steps): 5 s on 16 vCPUs (AMD EPYC).", "r²SCAN single point with band energies (10 atoms, 8×8×8 k-mesh, bands at 68 k-points, spin-polarised): 8 s on 16 vCPUs (AMD EPYC).", "r²SCAN single point with band energies (10 atoms, 8×8×8 k-mesh, bands at 2 k-points, spin-polarised): 12 s on 4 vCPUs (AMD EPYC).", "r²SCAN single point with density of states (10 atoms, 5×5×5 k-mesh, 10×10×10 k-mesh for the density of states, spin-polarised): 29 s on 4 vCPUs (Intel Xeon).", "r²SCAN+SOC single point with density of states (10 atoms, 5×5×5 k-mesh, 10×10×10 k-mesh for the density of states): 18 s on 16 vCPUs (AMD EPYC).", "Together these used 28 vCPU-minutes."]}}